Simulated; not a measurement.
{"formula": "RbLi2PSe4", "space_group": "I-42m", "property": "spin–orbit splittings at the band edges", "method": {"name": "r²SCAN with spin–orbit coupling", "program": "dft", "known_error": "In our tests on 11 semiconductors with no atom heavier than tellurium, r²SCAN's split-off energies were typically 5% under the measured ones (in Carrier and Wei, arXiv:cond-mat/0403409), while its gaps are usually too narrow, and its spin splittings have had only one test against measurement (Sakano et al., arXiv:1205.3005)."}, "notes": ["The bands, and so the gap, were made self-consistent with spin–orbit coupling, with no atom moved.", "Coordinates of k are in the reciprocal axes of the conventional cell.", "The remaining notes are on the crystal's structure and ground state.", "The gap in r²SCAN+rVV10 is typically 20 to 30% too narrow, by our tests."], "values": {"r²SCAN_gap_without_the_coupling_eV": 1.85, "r²SCAN_gap_with_the_coupling_eV": 1.79, "valence_top_at": "near k = (0.04, 0.04, 1)", "conduction_bottom_at": "zone-boundary point k = (0, 0, 1)", "valence_split_off_energy_eV": 0.2, "valence_spin_splitting_meV": 25, "valence_spin_splitting_coefficient_α_eV_Å": 0.27, "conduction_spin_splitting_meV": 0, "conduction_spin_splitting_coefficient_α_eV_Å": "under 0.05"}, "structure": {"cell": {"a": 6.906, "c": 8.525}, "sites": [["Rb", "2a", 0, 0, 0], ["Li", "4d", 0, 0.5, 0.25], ["P", "2b", 0, 0, 0.5], ["Se", "8i", 0.1859, 0.1859, 0.3518]], "relaxed_in": "r²SCAN+rVV10", "starting_structure": "a calculated one from the Alexandria database"}, "ground_state": {"method": "r²SCAN+rVV10", "program": "dft", "energy_above_hull_meV_per_atom": 4, "magnetic_order": "none"}, "notes_on_the_results": {"notes": ["Without the coupling, the valence edge at the zone-boundary point k = (0, 0, 1) has three levels within 46 meV. With it, the second pair of levels there lies 43 meV lower than the first, and the third 229 meV lower. That fits one threefold level which the crystal field has split, with a split-off energy of 204 meV, though the levels' orbitals weren't examined.", "Without the coupling, the conduction edge isn't a threefold level that lies clear of the other bands, so it gets no split-off energy.", "Spins at the valence edge: the band's two branches lie 25 meV apart. The edge lies 0.054 Å⁻¹ from the zone-boundary point k = (0, 0, 1), where time reversal makes them meet, and 6.5 meV higher than the band there. Near that point they part by 2αk, with a linear coefficient α of 0.27 eV Å across [0 0 1] and next to nothing along it. The spins turn the opposite way to k as k goes round the point, in Dresselhaus's pattern. Their component along any one axis makes up at most 50% of their squared length, with each direction of k weighted by its splitting squared. Rashba's pattern makes up 0% of the spins' squared length, with the same weights.", "Spins at the conduction edge: the band's two branches lie within 1 meV of each other. Near the zone-boundary point k = (0, 0, 1) they have no splitting that is linear in k, or one with a coefficient under 0.05 eV Å. The fit gives about 0.025, which is too small to be resolved here."]}, "run_times": {"this_property": ["r²SCAN single point, 2 runs (8 atoms): 6 s (75 k-points) and 11 s (192 k-points) on 4 vCPUs (Intel Xeon).", "r²SCAN single point with band energies, 3 runs (8 atoms, 75 k-points): from 15 s (bands at 17 k-points) to 23 s (bands at 10 k-points) on 4 vCPUs (Intel Xeon), summing to 57 s.", "r²SCAN+SOC single point with band energies (8 atoms, 75 k-points, with a search for the band edges over many further k-points): 18 s on 16 vCPUs (Intel Xeon).", "Together these used 9.7 vCPU-minutes."]}}